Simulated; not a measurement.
{"formula": "Sr2Pt4As3", "space_group": "I-4m2", "property": "optical response and colour of a metal", "method": {"name": "r²SCAN", "program": "dft", "known_error": "In our tests on 21 metals, its reflectance near 633 nm missed the measured one by 4 percentage points in the median, but by 19 to 28 in copper, TiN and AuAl₂, and in an earlier test by 38 in VN."}, "notes": ["The spectrum is that of independent particles, without local fields or spin–orbit coupling. The free electrons' damping isn't calculated, but taken as 0.1 eV. The transitions between bands are smeared by 0.1 eV, and their lifetimes, which would smooth peaks and dips, are left out.", "A reflectance is a flat surface's at normal incidence, and the colour is that of its mirror reflection in daylight. They and ε are means over polarisations. The film is free-standing and has that mean ε, and the sunlight is AM1.5G. The sphere is far smaller than the wavelength, and a value for a range is a mean over photon energy. The dip is the lowest clear local minimum from 390 to 750 nm, and its place is only rough.", "The lowest plasmon is taken as the first energy at which ε₁ rises through zero with an ε₂ under 2, or under 5 if that zero is sharp. The strongest peak of energy loss can lie far higher. Over 8 eV ε₁ often grazes zero, so the plasmon can be many eV wide, and another zero could have counted. Its energy hasn't been tested against measurement."], "structure": {"cell": {"a": 4.307, "c": 20.065}, "sites": [["Sr", "4e", 0, 0, 0.1287], ["Pt", "4e", 0, 0, 0.3067], ["Pt", "4f", 0, 0.5, 0.5001], ["As", "2c", 0, 0.5, 0.25], ["As", "4e", 0, 0, 0.4274]], "relaxed_in": "r²SCAN", "starting_structure": "a calculated one, made by putting other elements into a structure from the Materials Project or the Crystallography Open Database and relaxing it with the learned potential PET-OMat"}, "values": {"unscreened_plasma_energy_of_free_electrons_eV": 3.12, "least_unscreened_plasma_energy_over_polarisations_eV": 1.67, "polarisation_of_plasmon_and_onset": "across c", "lowest_plasmon_eV": 13.77, "interband_onset_eV": null, "reflectance_percent": {"450 nm": 40, "550 nm": 42, "633 nm": 49, "650 nm": 49}, "permittivity_at_633_nm": {"ε1": 0.42, "ε2": 16}, "dip_in_reflectance": {"wavelength_nm": 480, "reflectance_percent": 38}, "interband_ε2": {"0.5 eV": 24, "0.75 eV": 22, "1 eV": 25, "1.25 eV": 19, "1.5 eV": 16, "2 eV": 15, "3 eV": 12, "5 eV": 6.0}, "colour_CIELAB": {"L*": 71, "a*": 6, "b*": 4, "C*": 7}, "sunlight_absorbed_by_an_opaque_piece_percent": 50, "daylight_through_a_10_nm_film_percent": 36, "width_of_hyperbolic_range_eV": 0.07, "absorption_of_a_small_sphere_in_water_um2_per_um3": {"400 to 700 nm": 18, "700 to 1350 nm": 7.2}, "mean_interband_ε2_from_800_to_2500_nm": 21}, "ground_state": {"method": "r²SCAN", "program": "dft", "energy_above_hull_meV_per_atom": 24, "magnetic_order": "none"}, "notes_on_the_results": {"notes": ["The free electrons' plasma energy is 3.12 eV (3.6 across c and 1.7 along c). The plasmon is given for light polarised across c, where the crystal conducts best. That polarisation's ε₁ first rises through zero at 1.52 eV, but with an ε₂ of 12 that is too damped to count as a plasmon. The lowest zero that is sharp, or has little loss, is the plasmon at 13.77 eV.", "Up to 8 eV, the mean ε₂ of the transitions between bands has a local peak of 6.1 at 7.0 eV. For light polarised across c, the ε₂ of the transitions between bands is already over 1 at 0.3 eV, the lowest energy that is looked at, so no onset is given. A clear window, in which it stays under 1 just above the plasmon, is looked for only where the plasmon lies under 5 eV.", "At 633 nm, by axis, ε is −0.62 + 11i across c and 2.5 + 26i along c. Depending on the polarisation, it reflects 45% across c and 56% along c, a contrast of 12 points by the unrounded values.", "The absorption of a small sphere of it in water has no strong, clear peak between 0.5 and 5 eV, but rises to 55 μm² per μm³ by 5 eV. The sphere's plasmon needs ε₁ near −3.5 and a small ε₂.", "From 0.54 eV to 0.61 eV the crystal is hyperbolic: ε₁ is negative for one polarisation and positive for another, and in both larger in size than ε₂. The loss matters least at 0.58 eV, where ε is −32 + 27i across c and 25 + 22i along c. Its lower end is set by the positive ε₁, and just beyond it ε is 22 + 23i along c. Its upper end is set by the negative ε₁, and just beyond it ε is −25 + 26i across c."]}, "run_times": {"this_property": ["r²SCAN single point with independent-particle optics (9 atoms, 400 k-points, 200-point k-mesh for the optics, 155 bands, k·p interpolation between the k-points): 1.8 min on 4 vCPUs (AMD EPYC)."]}}